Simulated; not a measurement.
{"formula": "CsUTe6", "space_group": "Pnma", "property": "orbital make-up of the electronic states", "method": {"name": "r²SCAN+rVV10, with Löwdin's projections of the states", "program": "our DFT code", "known_error": "In our tests on 61 crystals, our DFT code and VASP agreed within 0.05 eV on a centre and 1 point on a share nine times in ten, but another choice of orbitals often changes a share by 10 to 60% of itself, and typically moves a centre by 0.1 eV, or by 0.3 for an early metal's d and 0.7 for a metal's p."}, "notes": ["Our DFT code projects the states on free atoms' orbitals, made orthogonal by Löwdin's method, and our own script averages over energy, so counts and shares are approximate.", "A shell's centre is the mean energy of the middle 80% of its filled states, over all its element's atoms, and its marks are the means around their 10% and 90% points. Its count includes its share of the bonds, so a formally empty shell has one too.", "Energies are from the valence-band top, and states are counted down to −12 eV, or −17 for Cs 5p, U 6d, Te 5s and Te 5p. A shell may have gaps between its marks, so its centre is a mean and needn't be a level. Weight in a distant band can pull a mark far out, and the centre too.", "In reality the 5f states of U are much changed by spin–orbit coupling and by correlation, which are left out, so their figures are only a rough guide.", "The shares of the highest filled and the lowest empty state are means over any states that are degenerate with them. Those within 0.3 eV can differ, since a flatter band nearby can outweigh that state.", "The rest of the states lies in shells that aren't named, such as most elements' outer s, or in no orbital, as between the atoms. Most metals' empty p shells aren't projected on, so their neighbours' counts and shares take in part of that weight.", "The empty d shell of Cs isn't projected on, so the other atoms' shares take in part of that weight.", "The d shell of U is wide enough to take in part of the neighbours' states, so its weight in the filled states can be too high.", "These states are calculated without spin–orbit coupling, which would split Cs 5p and Te 5p, and could mix or swap the make-up of the band edges.", "The remaining notes are on the crystal's structure and ground state.", "A partly filled 5f shell has several states in r²SCAN, and a calculation can end in one that is up to 0.1 eV per atom above the lowest, with another gap and another ranking of the magnetic orders. In our tests, r²SCAN's volumes for metals with moments on uranium ran from 4% too small to 7% too large.", "r²SCAN+rVV10 can choose the wrong magnetic order, or give one to a crystal that really has none."], "caution": "The crystal's structure or ground state is in some doubt; see the notes after the results.", "structure": {"cell": {"a": 31.063, "b": 8.198, "c": 9.278}, "sites": [["Cs", "4c", 0.0381, 0.25, 0.0863], ["Cs", "4c", 0.2938, 0.25, 0.6063], ["U", "4c", 0.1239, 0.25, 0.6219], ["U", "4c", 0.3753, 0.25, 0.1019], ["Te", "4c", 0.028, 0.25, 0.4973], ["Te", "4c", 0.1519, 0.25, 0.9373], ["Te", "4c", 0.1903, 0.25, 0.3629], ["Te", "4c", 0.2804, 0.25, 0.02], ["Te", "4c", 0.4073, 0.25, 0.4306], ["Te", "4c", 0.4504, 0.25, 0.8458], ["Te", "8d", 0.057, 0.5079, 0.7357], ["Te", "8d", 0.1217, 0.0148, 0.347], ["Te", "8d", 0.1922, 0.5009, 0.7421]], "relaxed_in": "r²SCAN+rVV10", "starting_structure": "a calculated one from the Materials Project"}, "values": {"filled_shells": {"Cs 5p": {"electrons_per_atom": 6.0, "centre_eV": -8.85, "lower_mark_eV": -9.1, "upper_mark_eV": -8.7}, "U 6d": {"electrons_per_atom": 2.7, "centre_eV": null, "lower_mark_eV": null, "upper_mark_eV": -1.2}, "U 5f": {"electrons_per_atom": 2.9, "centre_eV": -0.86, "lower_mark_eV": -2.3, "upper_mark_eV": -0.3}, "Te 5s": {"electrons_per_atom": 1.8, "centre_eV": -10.98, "lower_mark_eV": -12.6, "upper_mark_eV": -7.3}, "Te 5p": {"electrons_per_atom": 4.2, "centre_eV": -2.56, "lower_mark_eV": -5.1, "upper_mark_eV": -0.9}}, "shares_within_0.3_eV_of_the_valence_band_top_percent": {"U 5f": 61, "Te 5p": 35, "U 6d": 2, "Te 5s": 1, "the rest": 1}, "shares_within_0.3_eV_of_the_conduction_band_bottom_percent": {"U 5f": 72, "Te 5p": 22, "U 6d": 4, "Te 5s": 1, "the rest": 2}, "shares_of_the_highest_filled_state_percent": {"U 5f": 55, "Te 5p": 42, "U 6d": 1, "the rest": 1}, "shares_of_the_lowest_empty_state_percent": {"U 5f": 77, "Te 5p": 14, "U 6d": 7, "Te 5s": 1, "the rest": 2}, "other_spins_edge_below_the_valence_band_top_eV": 0.51, "other_spins_edge_above_the_conduction_band_bottom_eV": 0.4, "top_and_bottom_have_opposite_spins": false}, "ground_state": {"method": "r²SCAN+rVV10", "program": "our DFT code", "energy_above_hull_meV_per_atom": 0, "magnetic_order": "ferromagnetic", "kind_of_order_is_decided_in_this_method": false}, "notes_on_the_results": {"notes": ["Part of U 6d lies far down, among the s bands, which pull its lower mark down to −11.0 eV, and can pull its centre too, which comes out at −3.75 eV, so neither is given as a value.", "The highest energy at which Cs 5p holds most of the states is −8.58 eV, and the next band begins 3.40 eV above that.", "The remaining notes are on the crystal's structure and ground state.", "The ground state's moments on uranium are the spins alone, without the orbital moments that spin–orbit coupling brings. The real moments on uranium, and their order, may be quite different, and in many such metals they vanish.", "The magnetic order is undecided, since the lowest states are too close to rank with confidence.", "In r²SCAN+rVV10, a gap as narrow as this crystal's is often half the real one, or less."]}, "run_times": {"this_property": ["Our DFT code, r²SCAN+rVV10 single point with density of states (64 atoms, 60 k-points, 126-point k-mesh for the density of states, spin-polarised): 56 min on 32 vCPUs (AMD EPYC)."]}}